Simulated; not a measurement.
{"material": "amorphous As₂₂Ga₂₀Se₃₆S₂₂", "nominal_atomic_percent": {"As": 22.0, "Ga": 20.0, "S": 22.0, "Se": 36.0}, "how_its_cells_were_made": "A learned potential (a NEP) cooled 6 melts of about 100 atoms (starting temperature 1200 K) at 0.7 K/ps, under 0.3 GPa, and another, PET-MAD, annealed them. VASP, in r²SCAN+rVV10 without spin, then relaxed each glass's atoms and volume at 0 K. The melts were cooled under a load, which was chosen to bring six trial glasses near their measured densities. So fast a quench leaves more disorder than a real glass has, and the composition may really crystallise or unmix.", "cells": 6, "density": {"method": "The volume that VASP's r²SCAN+rVV10 gave after the learned potential's quench.", "known_error": "It was about 4% under the measured density in 32 chalcogenide glasses and films.", "g_per_cm3": 4.12}, "thermal_conductivity": {"method": "Calculated by the harmonic theory of Allen and Feldman, in r²SCAN+rVV10 without spin, by our plane-wave PAW DFT code. That relaxed each cell's atoms again at its volume, to 0.003 eV/Å, and found its force constants by perturbation theory, at 420 eV and Γ. They were interpolated to 4×4×4 wavevectors, with the long-ranged forces of the Born charges. Those forces are left out in cells 1, 2, 4, 5 and 6, where the filled and empty levels at that k-point, which may be a defect's, lie within 0.5 eV, and the levels there are smeared by 0.05 eV. A mode's diffusivity sums its couplings to the others by the heat flux, and we gave that sum's delta function a Gaussian's standard deviation of 0.48 to 0.49 meV, which is four spacings of the lower half of the modes. The modes have Bose–Einstein statistics, and the structure is frozen at every temperature. Anharmonicity, the long free paths of sound waves, any electrons' heat and a film's interfaces are left out.", "known_error": "It usually reads low, and it failed its check on changes. For about 35 chalcogenide glasses and films at room temperature, it gave a median of about 0.75 of the measured value, and 0.6 to 1.15 for eight in ten. Most bulk selenides read about 0.7, as did Ge₂Sb₂Te₅, the best-measured film, while one laboratory's films and two Te-rich glasses mostly read high. It followed the changes among bulk Ge–Ga–Se glasses, but among like tellurides it did worse than assuming none. Other temperatures are unchecked, and many such glasses soften or crystallise below 600 K.", "numerical_tests": "In tests on about ten chalcogenide cells, another k-point moved the value at 300 K by up to 4%, and the recommended 500 eV by about 1% at most. Leaving out the Born charges' forces lowered it by 2 to 6%. VASP's force constants, with our own sum, gave 7% more in one cell. Twice the atoms moved GeSe₂'s by −1 ± 3%.", "at_300_k_w_per_m_k": 0.189, "its_standard_error_over_the_cells": 0.004, "by_cell_at_300_k_w_per_m_k": {"1": 0.186, "2": 0.173, "3": 0.183, "4": 0.19, "5": 0.197, "6": 0.203}, "thermal_diffusivity_at_300_k_mm2_per_s": 0.13, "by_temperature_w_per_m_k": {"100 K": 0.165, "150 K": 0.178, "200 K": 0.184, "250 K": 0.187, "300 K": 0.189, "400 K": 0.191, "500 K": 0.191, "600 K": 0.192}}, "minimum_thermal_conductivity": {"method": "Cahill and Pohl's formula, for comparison, with the speeds of sound from Voigt's averages of VASP's r²SCAN+rVV10 elastic constants. For those a learned potential proposed how the ions follow a strain.", "known_error": "It reads high. For about 35 chalcogenides, the value at 300 K was a median 1.3 times the measured one, and 1.1 to 2.1 for eight in ten. Such cells' Young's moduli average about 14% under the measured ones, so the speeds are probably a little low.", "longitudinal_and_transverse_speeds_km_per_s": [2.82, 1.55], "at_300_k_w_per_m_k": 0.36, "at_high_temperature_w_per_m_k": 0.37}, "thermodynamics": {"method": "Our harmonic sums over the same r²SCAN+rVV10 modes of our DFT code, at constant volume.", "known_error": "They weren't checked against measurements. They leave out anharmonicity, expansion, the glass transition and the configurational entropy.", "heat_capacity_j_per_g_k": {"100 K": 0.238, "150 K": 0.295, "200 K": 0.325, "250 K": 0.342, "300 K": 0.352, "400 K": 0.363, "500 K": 0.368, "600 K": 0.371}, "vibrational_entropy_at_300_k_j_per_k_and_mole_of_atoms": 36.7, "zero_point_energy_mev_per_atom": 31.7}, "vibrations": {"method": "Our sums over the same harmonic r²SCAN+rVV10 modes and Allen–Feldman diffusivities of our DFT code, with the cells pooled. A participation ratio is 1 where all atoms share a mode's energy equally.", "known_error": "They weren't checked against measurements. In four cells of various glasses, VASP's wavenumbers agreed within about 5 cm⁻¹ (root mean square). So small a cell describes the lowest band poorly, and overstates a localised mode's participation ratio.", "columns": ["per cent of the modes", "their mean diffusivity in mm²/s", "per cent of the conductivity at 300 K", "their mean participation ratio at Γ", "per cent of the infrared intensity at Γ, by the Born charges of cell 3"], "by_wavenumber_per_cm": {"0 to 50": [10.7, 0.373, 33.0, 0.4, 0.6], "50 to 100": [23.4, 0.21, 40.1, 0.45, 3.5], "100 to 150": [16.8, 0.117, 15.9, 0.38, 5.1], "150 to 200": [8.9, 0.037, 2.5, 0.15, 11.0], "200 to 250": [14.8, 0.038, 4.2, 0.19, 22.6], "250 to 300": [11.8, 0.034, 2.9, 0.15, 15.8], "300 to 350": [7.3, 0.019, 0.9, 0.06, 24.5], "350 to 400": [5.5, 0.013, 0.5, 0.05, 16.5], "400 to 450": [0.8, 0.003, 0.0, 0.02, 0.4]}}, "run_times": ["r²SCAN+rVV10 relaxation, perturbation theory and Allen–Feldman sums in our DFT code, 5 runs (100 atoms): 1,995 to 3,525 s each on 16 vCPUs (AMD EPYC).", "r²SCAN+rVV10 relaxation, perturbation theory with a field and Allen–Feldman sums in our DFT code (100 atoms): 2,716 s on 16 vCPUs (AMD EPYC)."]}